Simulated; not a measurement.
{"formula": "PdAu6Zn2", "space_group": "C2/m", "property": "relaxed structure and formation energy", "method": {"name": "r²SCAN", "program": "dft", "known_error": "On alloys and other crystals with few anions or none in our tests, it missed measured formation enthalpies by 0.05 eV per atom and volumes by 1.5% on average. Its competing phases and elements may have used any of our builds. Put on one zero, their energies agreed within 0.13 meV per atom in nine of ten, but about one magnetic run in fifty ended in another state."}, "notes": ["A learned potential took the relaxation's first steps, and DFT finished it. No distortion of lower symmetry was looked for, except any that an order of spins or orbitals brings, so the crystal may be unstable against one.", "The values with spin–orbit coupling rest on a further run, with no atom moved. All the others leave it out.", "The hull is built from a list of measured and predicted phases of these elements, in the same method. Most of those were relaxed by a learned potential and then loosely by DFT, which in a few left the potential's cell as it was.", "In our tests the cohesive energies of 22 transition metals missed by 0.4 eV per atom on average, and a compound carries its elements' errors in proportion.", "The states at the Fermi level are averaged over about 0.1 eV.", "A label such as Au1 counts that element's sites, in the structure's order.", "The formation energy is relative to fcc Pd (ferromagnetic in r²SCAN, unlike the real metal; the moments lower that metal by about 10 meV per Pd atom), fcc Au and hcp Zn."], "structure": {"cell": {"a": 7.603, "b": 4.848, "c": 8.379, "beta": 102.74}, "sites": [["Pd", "2a", 0, 0, 0], ["Au", "4i", 0.0271, 0, 0.342], ["Au", "4i", 0.3241, 0, 0.8888], ["Au", "4i", 0.351, 0, 0.234], ["Zn", "4i", 0.3229, 0, 0.5704]], "relaxed_in": "r²SCAN", "before_relaxation": {"source": "a calculated one from the Alexandria database", "space_group": "C2/m", "cell": {"a": 7.728, "b": 4.827, "c": 8.43, "beta": 100.03}, "sites": [["Pd", "2a", 0, 0, 0], ["Au", "4i", 0.0257, 0, 0.3409], ["Au", "4i", 0.3249, 0, 0.8886], ["Au", "4i", 0.3509, 0, 0.2337], ["Zn", "4i", 0.322, 0, 0.5681]]}}, "values": {"formation_energy_eV_per_atom": -0.117, "energy_above_hull_meV_per_atom": 88, "cohesive_energy_eV_per_atom": 3.18, "band_gap_eV": 0.0, "states_at_fermi_level_per_eV_per_atom": 0.3, "unenhanced_sommerfeld_coefficient_mJ_per_K2_per_mol_of_atoms": 0.7, "density_g_per_cm3": 15.65, "volume_Å3_per_atom": 16.73, "magnetic_order": "none", "formation_energy_with_spin_orbit_eV_per_atom": -0.122, "band_gap_with_spin_orbit_eV": 0.0, "states_at_fermi_level_with_spin_orbit_per_eV_per_atom": 0.31, "dimensions_of_bonding": 3, "is_polar": false, "nearest_neighbours_Å": {"Au–Zn": 2.61, "Pd–Au": 2.82}, "neighbours": {"Pd": "10 Au (2 at 2.82, 6 at 2.83 and 2 at 2.94 Å)", "Au1": "4 Zn (1 at 2.61, 2 at 2.71 and 1 at 2.91 Å), 5 Au at 2.77 to 2.93 Å and 1 Pd at 2.83 Å", "Au2": "1 Zn at 2.67 Å, 3 Pd (1 at 2.82 and 2 at 2.83 Å) and 6 Au at 2.85 to 2.93 Å", "Au3": "2 Zn at 2.65 and 2.87 Å, 7 Au at 2.80 to 2.88 Å and 1 Pd at 2.94 Å", "Zn": "7 Au at 2.61 to 2.91 Å and 3 Zn (2 at 2.81 and 1 at 3.17 Å)"}, "lowest_mixture_of_other_formulas": [{"formula": "Au3Zn", "space_group": "Cmce", "share_of_atoms": 0.444, "formation_energy_eV_per_atom": -0.149, "structure_is_from": "the Materials Project"}, {"formula": "PdAu2Zn", "space_group": "P4/mmm", "share_of_atoms": 0.444, "formation_energy_eV_per_atom": -0.312, "structure_is_from": "Alexandria"}, {"formula": "Au", "share_of_atoms": 0.111}], "energy_above_that_mixture_meV_per_atom": 88}, "notes_on_the_results": {"notes": ["Another structure of this formula, one from Alexandria in space group C2/m too but with its atoms arranged differently, lies 67 meV per atom below the crystal. That structure has a formation energy of −0.183 eV per atom and 16.5 Å³ per atom, and is listed with 9 atoms in its primitive cell. On its own mesh of k-points, that structure's gap is zero in r²SCAN.", "No lower state came from starting with parallel or opposed spins."]}, "run_times": {"relaxation_and_ground_state": ["The learned potential PET-MAD, first guess at the structure, which DFT may not use (9 atoms): 14 s on 4 vCPUs (Intel Xeon).", "r²SCAN single point, 2 runs (9 atoms): 16 s (64 k-points, spin-polarised) and 22 s (256 k-points, light settings) on 4 vCPUs (Intel Xeon).", "r²SCAN single point, 8 runs: from 12 s (9 atoms, 256 k-points, spin-polarised, light settings) to 42 s (18 atoms, 128 k-points, spin-polarised, light settings) on 16 vCPUs (Intel Xeon), summing to 3.0 min.", "r²SCAN relaxation, 2 runs (9 atoms): 17 s (256 k-points, 6 steps) and 25 s (605 k-points, 5 steps) on 16 vCPUs (Intel Xeon).", "r²SCAN single point with band energies (9 atoms, 300 k-points, bands at 458 k-points): 24 s on 16 vCPUs (Intel Xeon).", "r²SCAN single point with density of states (9 atoms, 147 k-points, 1,176-point k-mesh for the density of states): 12 s on 16 vCPUs (Intel Xeon).", "r²SCAN+SOC single point with density of states (9 atoms, 147 k-points, 1,176-point k-mesh for the density of states): 61 s on 16 vCPUs (Intel Xeon).", "Together these used 89 vCPU-minutes."]}}